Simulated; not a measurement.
{"material": "amorphous Ti₀.₈Tb₀.₂O₁.₃₈N₀.₃₅ on 4H-SiC", "family": "amorphous insulators on GaN and silicon carbide", "design": {"channel": "4H-SiC", "host": "Ti", "guest": "Tb", "share": 0.2, "nitrogen": 0.2}, "what": "one periodic stack of amorphous Ti₀.₈Tb₀.₂O₁.₃₈N₀.₃₅ and 4H-SiC(0001), with two interfaces", "formula": "Tb7Ti29C120H24N15O58Si120", "method": "Quenched from the melt with the learned potential PET-MAD, and partly relaxed in r²SCAN (our DFT code) with the channel's inner planes held. The barriers use this stack's line-up, HSE06 edges for the channel, and dielectric-dependent PBE0 edges for the vibrating glass. The channel is two mirrored halves, whose backs are capped with hydrogen and face each other across a gap.", "check_against_measurements": {"summary": "Barriers for holes were compared with 18 photoemission values from three groups, mostly of simple oxides on GaN. A change of insulator within one group's values was 0.63 eV off, against 1.03 eV for predicting no change, but among the metal oxides alone it was hardly better than predicting no change. Barriers for electrons failed the same check (1.6 eV off, no better than no change), and oxynitrides, the interface's own dipole and the other properties are unchecked.", "properties": {"barrier for holes": {"bar": "missed, with an error in a change of 0.63 eV, where 0.5 was allowed and predicting no change gives 1.03", "least_change_taken_as_resolved": "0.65 eV"}}, "failed": {"barrier for electrons": "an error in a change of 1.63 eV, against a bar of 0.50 and 1.60 for predicting no change"}}, "known_limit": "Against 12 measured cases on GaN and SiC, ten of this method's conduction edges were within about 0.8 eV, as often high as low. MgO's was about 3 eV too low, and that of an oxide of Al and Ti 1.5 eV too high. So a change in the barrier for electrons between insulators was no better than predicting none. Where our DFT code holds a lanthanide's 4f shell in the core, it uses pslibrary's PAW files with an added f projector. That projector was set by agreement with VASP, so a repeat in VASP isn't wholly independent.", "caveats": ["The learned potential treated Tb as Y. DFT has Tb with its 4f shell in the core, so the edges leave out any 4f levels.", "By our own rule, a cell is partly crystallised if its cations' strongest Bragg peak is over half a perfect crystal's. Glassy ones have 0.15 to 0.4 of it, and some lie between.", "The hybrid's gaps of these glasses can miss those of real films by about 2 eV either way. Silica's is 9.9 eV against a measured 8.9 (Afanas'ev and Stesmans, 2000), and MgO's barriers on GaN are 2.3 eV for holes and 0.1 for electrons, against a measured 1.2 and 2.8 (Supardan and colleagues, 2019)."], "quench_ps": 13.8, "partly_crystallised": false, "strongest_bragg_peak_of_the_cations": 0.492, "barriers_ev": {"electrons": -0.787, "holes": 1.257}, "r2scan_gap_at_one_k_point_ev": 1.697, "largest_force_left_ev_angstrom": 0.349, "structure_from_learned_potential": {"lattice_angstrom": [[9.228, 5.328, 0.0], [-9.228, 5.328, 0.0], [0.0, 0.0, 43.984]], "sites_fractional": [["Si", 0.996, 0.5035, 0.624], ["Si", 0.1638, 0.8327, 0.6231], ["Si", 0.0003, 0.0053, 0.623], ["Si", 0.1656, 0.3352, 0.6236], ["Si", 0.331, 0.6682, 0.6249], ["Si", 0.3354, 0.1679, 0.6243], ["Si", 0.5017, 0.5035, 0.6233], ["Si", 0.6673, 0.839, 0.6223], ["Si", 0.5004, 0.0031, 0.6232], ["Si", 0.6637, 0.337, 0.6244], ["Si", 0.8313, 0.6719, 0.6228], ["Si", 0.8338, 0.1718, 0.6224], ["C", 0.1642, 0.6667, 0.6092], ["C", 0.332, 1.0, 0.6096], ["C", 0.1688, 0.1694, 0.6096], ["C", 0.3332, 0.5019, 0.61], ["C", 0.4986, 0.8353, 0.6093], ["C", 0.4987, 0.3352, 0.6091], ["C", 0.6662, 0.6712, 0.6086], ["C", 0.8343, 0.0052, 0.6081], ["C", 0.6664, 0.1709, 0.609], ["C", 0.8304, 0.5034, 0.6093], ["C", 0.9991, 0.8372, 0.6089], ["C", 0.0001, 0.3384, 0.6092], ["Si", 0.1661, 0.6663, 0.5662], ["Si", 0.3331, 0.9999, 0.5662], ["Si", 0.1674, 0.1672, 0.5663], ["Si", 0.3332, 0.5002, 0.5665], ["Si", 0.4995, 0.8336, 0.5662], ["Si", 0.4997, 0.3335, 0.5662], ["Si", 0.6666, 0.6673, 0.5657], ["Si", 0.8335, 0.0009, 0.5656], ["Si", 0.6666, 0.1675, 0.566], ["Si", 0.8327, 0.5004, 0.5662], ["Si", 0.9998, 0.834, 0.5659], ["Si", 0.0001, 0.3346, 0.566], ["C", 0.1667, 0.5, 0.5516], ["C", 0.3333, 0.8333, 0.5516], ["C", 0.1667, 1.0, 0.5516], ["C", 0.3333, 0.3333, 0.5516], ["C", 0.5, 0.6667, 0.5516], ["C", 0.5, 0.1667, 0.5516], ["C", 0.6667, 0.5, 0.5516], ["C", 0.8333, 0.8333, 0.5516], ["C", 0.6667, 1.0, 0.5516], ["C", 0.8333, 0.3333, 0.5516], ["C", 0.0, 0.6667, 0.5516], ["C", 0.0, 0.1667, 0.5516], ["Si", 0.1667, 0.5, 0.5086], ["Si", 0.3333, 0.8333, 0.5086], ["Si", 0.1667, 1.0, 0.5086], ["Si", 0.3333, 0.3333, 0.5086], ["Si", 0.5, 0.6667, 0.5086], ["Si", 0.5, 0.1667, 0.5086], ["Si", 0.6667, 0.5, 0.5086], ["Si", 0.8333, 0.8333, 0.5086], ["Si", 0.6667, 1.0, 0.5086], ["Si", 0.8333, 0.3333, 0.5086], ["Si", 0.0, 0.6667, 0.5086], ["Si", 0.0, 0.1667, 0.5086], ["C", 0.1667, 0.6667, 0.4942], ["C", 0.3333, 0.0, 0.4942], ["C", 0.1667, 0.1667, 0.4942], ["C", 0.3333, 0.5, 0.4942], ["C", 0.5, 0.8333, 0.4942], ["C", 0.5, 0.3333, 0.4942], ["C", 0.6667, 0.6667, 0.4942], ["C", 0.8333, 0.0, 0.4942], ["C", 0.6667, 0.1667, 0.4942], ["C", 0.8333, 0.5, 0.4942], ["C", 0.0, 0.8333, 0.4942], ["C", 0.0, 0.3333, 0.4942], ["Si", 0.1667, 0.6667, 0.4513], ["Si", 0.3333, 0.0, 0.4513], ["Si", 0.1667, 0.1667, 0.4513], ["Si", 0.3333, 0.5, 0.4513], ["Si", 0.5, 0.8333, 0.4513], ["Si", 0.5, 0.3333, 0.4513], ["Si", 0.6667, 0.6667, 0.4513], ["Si", 0.8333, 0.0, 0.4513], ["Si", 0.6667, 0.1667, 0.4513], ["Si", 0.8333, 0.5, 0.4513], ["Si", 0.0, 0.8333, 0.4513], ["Si", 0.0, 0.3333, 0.4513], ["C", 1.0, 0.5, 0.4371], ["C", 0.1667, 0.8333, 0.4371], ["C", 0.0, 0.0, 0.4371], ["C", 0.1667, 0.3333, 0.4371], ["C", 0.3333, 0.6667, 0.4371], ["C", 0.3333, 0.1667, 0.4371], ["C", 0.5, 0.5, 0.4371], ["C", 0.6667, 0.8333, 0.4371], ["C", 0.5, 1.0, 0.4371], ["C", 0.6667, 0.3333, 0.4371], ["C", 0.8333, 0.6667, 0.4371], ["C", 0.8333, 0.1667, 0.4371], ["Si", 1.0, 0.5, 0.3941], ["Si", 0.1667, 0.8333, 0.3941], ["Si", 0.0, 0.0, 0.3941], ["Si", 0.1667, 0.3333, 0.3941], ["Si", 0.3333, 0.6667, 0.3941], ["Si", 0.3333, 0.1667, 0.3941], ["Si", 0.5, 0.5, 0.3941], ["Si", 0.6667, 0.8333, 0.3941], ["Si", 0.5, 1.0, 0.3941], ["Si", 0.6667, 0.3333, 0.3941], ["Si", 0.8333, 0.6667, 0.3941], ["Si", 0.8333, 0.1667, 0.3941], ["C", 0.1667, 0.6667, 0.3797], ["C", 0.3333, 0.0, 0.3797], ["C", 0.1667, 0.1667, 0.3797], ["C", 0.3333, 0.5, 0.3797], ["C", 0.5, 0.8333, 0.3797], ["C", 0.5, 0.3333, 0.3797], ["C", 0.6667, 0.6667, 0.3797], ["C", 0.8333, 0.0, 0.3797], ["C", 0.6667, 0.1667, 0.3797], ["C", 0.8333, 0.5, 0.3797], ["C", 0.0, 0.8333, 0.3797], ["C", 0.0, 0.3333, 0.3797], ["H", 0.1667, 0.6667, 0.3554], ["H", 0.3333, 0.0, 0.3554], ["H", 0.1667, 0.1667, 0.3554], ["H", 0.3333, 0.5, 0.3554], ["H", 0.5, 0.8333, 0.3554], ["H", 0.5, 0.3333, 0.3554], ["H", 0.6667, 0.6667, 0.3554], ["H", 0.8333, 0.0, 0.3554], ["H", 0.6667, 0.1667, 0.3554], ["H", 0.8333, 0.5, 0.3554], ["H", 0.0, 0.8333, 0.3554], ["H", 0.0, 0.3333, 0.3554], ["Si", 0.9978, 0.5008, 0.0006], ["Si", 0.1626, 0.8347, 0.0025], ["Si", 0.0006, 0.0006, 0.9993], ["Si", 0.1623, 0.337, 0.9979], ["Si", 0.3349, 0.674, 0.9987], ["Si", 0.3287, 0.1649, 0.9966], ["Si", 0.4979, 0.5034, 0.9987], ["Si", 0.6629, 0.8319, 0.9995], ["Si", 0.5005, 0.002, 0.0018], ["Si", 0.6643, 0.3327, 0.0017], ["Si", 0.8335, 0.667, 0.0012], ["Si", 0.8341, 0.1688, 0.0002], ["C", 0.1665, 0.6682, 0.0143], ["C", 0.3327, 0.002, 0.0143], ["C", 0.1658, 0.1706, 0.0128], ["C", 0.3313, 0.5032, 0.0124], ["C", 0.5001, 0.8351, 0.0148], ["C", 0.496, 0.3342, 0.0126], ["C", 0.6646, 0.6668, 0.0141], ["C", 0.8316, 0.9996, 0.0134], ["C", 0.6674, 0.1681, 0.0151], ["C", 0.8312, 0.499, 0.0153], ["C", 0.9973, 0.8351, 0.0157], ["C", 0.9984, 0.3345, 0.0145], ["Si", 0.167, 0.6667, 0.0572], ["Si", 0.3332, 0.0009, 0.0572], ["Si", 0.1668, 0.1677, 0.0563], ["Si", 0.3328, 0.5004, 0.0564], ["Si", 0.4999, 0.8332, 0.0574], ["Si", 0.4986, 0.3335, 0.0565], ["Si", 0.6661, 0.6667, 0.0571], ["Si", 0.8332, 0.9998, 0.0568], ["Si", 0.6673, 0.167, 0.0577], ["Si", 0.833, 0.4997, 0.0577], ["Si", 0.9994, 0.834, 0.0579], ["Si", 0.9999, 0.3332, 0.0572], ["C", 0.1667, 0.5, 0.0714], ["C", 0.3333, 0.8333, 0.0714], ["C", 0.1667, 1.0, 0.0714], ["C", 0.3333, 0.3333, 0.0714], ["C", 0.5, 0.6667, 0.0714], ["C", 0.5, 0.1667, 0.0714], ["C", 0.6667, 0.5, 0.0714], ["C", 0.8333, 0.8333, 0.0714], ["C", 0.6667, 1.0, 0.0714], ["C", 0.8333, 0.3333, 0.0714], ["C", 0.0, 0.6667, 0.0714], ["C", 0.0, 0.1667, 0.0714], ["Si", 0.1667, 0.5, 0.1145], ["Si", 0.3333, 0.8333, 0.1145], ["Si", 0.1667, 1.0, 0.1145], ["Si", 0.3333, 0.3333, 0.1145], ["Si", 0.5, 0.6667, 0.1145], ["Si", 0.5, 0.1667, 0.1145], ["Si", 0.6667, 0.5, 0.1145], ["Si", 0.8333, 0.8333, 0.1145], ["Si", 0.6667, 1.0, 0.1145], ["Si", 0.8333, 0.3333, 0.1145], ["Si", 0.0, 0.6667, 0.1145], ["Si", 0.0, 0.1667, 0.1145], ["C", 0.1667, 0.6667, 0.1288], ["C", 0.3333, 0.0, 0.1288], ["C", 0.1667, 0.1667, 0.1288], ["C", 0.3333, 0.5, 0.1288], ["C", 0.5, 0.8333, 0.1288], ["C", 0.5, 0.3333, 0.1288], ["C", 0.6667, 0.6667, 0.1288], ["C", 0.8333, 0.0, 0.1288], ["C", 0.6667, 0.1667, 0.1288], ["C", 0.8333, 0.5, 0.1288], ["C", 0.0, 0.8333, 0.1288], ["C", 0.0, 0.3333, 0.1288], ["Si", 0.1667, 0.6667, 0.1717], ["Si", 0.3333, 0.0, 0.1717], ["Si", 0.1667, 0.1667, 0.1717], ["Si", 0.3333, 0.5, 0.1717], ["Si", 0.5, 0.8333, 0.1717], ["Si", 0.5, 0.3333, 0.1717], ["Si", 0.6667, 0.6667, 0.1717], ["Si", 0.8333, 0.0, 0.1717], ["Si", 0.6667, 0.1667, 0.1717], ["Si", 0.8333, 0.5, 0.1717], ["Si", 0.0, 0.8333, 0.1717], ["Si", 0.0, 0.3333, 0.1717], ["C", 1.0, 0.5, 0.1859], ["C", 0.1667, 0.8333, 0.1859], ["C", 0.0, 0.0, 0.1859], ["C", 0.1667, 0.3333, 0.1859], ["C", 0.3333, 0.6667, 0.1859], ["C", 0.3333, 0.1667, 0.1859], ["C", 0.5, 0.5, 0.1859], ["C", 0.6667, 0.8333, 0.1859], ["C", 0.5, 1.0, 0.1859], ["C", 0.6667, 0.3333, 0.1859], ["C", 0.8333, 0.6667, 0.1859], ["C", 0.8333, 0.1667, 0.1859], ["Si", 1.0, 0.5, 0.229], ["Si", 0.1667, 0.8333, 0.229], ["Si", 0.0, 0.0, 0.229], ["Si", 0.1667, 0.3333, 0.229], ["Si", 0.3333, 0.6667, 0.229], ["Si", 0.3333, 0.1667, 0.229], ["Si", 0.5, 0.5, 0.229], ["Si", 0.6667, 0.8333, 0.229], ["Si", 0.5, 1.0, 0.229], ["Si", 0.6667, 0.3333, 0.229], ["Si", 0.8333, 0.6667, 0.229], ["Si", 0.8333, 0.1667, 0.229], ["C", 0.1667, 0.6667, 0.2433], ["C", 0.3333, 0.0, 0.2433], ["C", 0.1667, 0.1667, 0.2433], ["C", 0.3333, 0.5, 0.2433], ["C", 0.5, 0.8333, 0.2433], ["C", 0.5, 0.3333, 0.2433], ["C", 0.6667, 0.6667, 0.2433], ["C", 0.8333, 0.0, 0.2433], ["C", 0.6667, 0.1667, 0.2433], ["C", 0.8333, 0.5, 0.2433], ["C", 0.0, 0.8333, 0.2433], ["C", 0.0, 0.3333, 0.2433], ["H", 0.1667, 0.6667, 0.2676], ["H", 0.3333, 0.0, 0.2676], ["H", 0.1667, 0.1667, 0.2676], ["H", 0.3333, 0.5, 0.2676], ["H", 0.5, 0.8333, 0.2676], ["H", 0.5, 0.3333, 0.2676], ["H", 0.6667, 0.6667, 0.2676], ["H", 0.8333, 0.0, 0.2676], ["H", 0.6667, 0.1667, 0.2676], ["H", 0.8333, 0.5, 0.2676], ["H", 0.0, 0.8333, 0.2676], ["H", 0.0, 0.3333, 0.2676], ["O", 0.0916, 0.663, 0.7183], ["Ti", 0.2306, 0.6146, 0.7826], ["O", 0.8375, 0.1772, 0.6602], ["Ti", 0.0095, 0.1969, 0.6883], ["O", 0.3796, 0.7203, 0.8092], ["Ti", 0.6563, 0.0061, 0.6866], ["N", 0.4075, 0.0716, 0.7946], ["O", 0.197, 0.7902, 0.8589], ["N", 0.0868, 0.5511, 0.9056], ["O", 0.2406, 0.8453, 0.917], ["O", 0.5388, 0.8657, 0.7119], ["O", 0.812, 0.5162, 0.7084], ["Ti", 0.815, 0.3623, 0.6898], ["O", 0.9478, 0.0472, 0.7646], ["O", 0.352, 0.1634, 0.6614], ["N", 0.9006, 0.6276, 0.8517], ["Ti", 0.2545, 0.6767, 0.8812], ["Ti", 0.0009, 0.6937, 0.6863], ["N", 0.4304, 0.751, 0.9056], ["O", 0.6723, 0.1772, 0.7062], ["O", 0.3566, 0.7001, 0.9615], ["O", 0.3237, 0.6672, 0.6612], ["N", 0.9975, 0.9931, 0.9602], ["O", 0.6225, 0.637, 0.9049], ["O", 0.7009, 0.7096, 0.7134], ["Ti", 0.7283, 0.6357, 0.8659], ["O", 0.4794, 0.9433, 0.8459], ["O", 0.3921, 0.0462, 0.7223], ["Tb", 0.0097, 0.2892, 0.7597], ["O", 0.8217, 0.0085, 0.9039], ["O", 0.5222, 0.513, 0.6601], ["N", 0.8343, 0.0128, 0.7067], ["O", 0.8215, 0.6388, 0.7765], ["O", 0.4955, 0.4705, 0.7746], ["Ti", 0.6505, 0.1706, 0.79], ["O", 0.8328, 0.6857, 0.6607], ["O", 0.6064, 0.5554, 0.8326], ["O", 0.5057, 0.5202, 0.9607], ["Ti", 0.3687, 0.3772, 0.7373], ["N", 0.4957, 0.3361, 0.7163], ["Tb", 0.3117, 0.6555, 0.709], ["Ti", 0.8335, 0.9891, 0.9438], ["O", 0.9919, 0.0118, 0.6605], ["O", 0.6454, 0.3203, 0.8149], ["N", 0.1005, 0.0024, 0.8944], ["O", 0.9743, 0.5061, 0.6618], ["Ti", 0.4169, 0.8879, 0.9294], ["O", 0.8927, 0.3633, 0.8538], ["Ti", 0.0703, 0.3615, 0.848], ["Ti", 0.1151, 0.068, 0.7513], ["Ti", 0.5583, 0.8888, 0.8106], ["O", 0.5162, 0.0131, 0.9646], ["O", 0.6612, 0.792, 0.7943], ["Ti", 0.0082, 0.7162, 0.7523], ["O", 0.1347, 0.9562, 0.8305], ["O", 0.2491, 0.222, 0.7729], ["N", 0.3078, 0.1409, 0.9583], ["Tb", 0.6835, 0.5032, 0.9332], ["O", 0.6887, 0.4344, 0.884], ["N", 0.8347, 0.1665, 0.9598], ["N", 0.9992, 0.5038, 0.9617], ["O", 0.71, 0.1027, 0.8215], ["Ti", 0.328, 0.9759, 0.834], ["O", 0.6568, 0.3189, 0.9637], ["O", 0.1439, 0.8314, 0.9655], ["O", 0.8196, 0.3049, 0.772], ["O", 0.8382, 0.655, 0.9649], ["Ti", 0.4894, 0.1836, 0.6901], ["O", 0.1454, 0.3193, 0.6606], ["Ti", 0.6169, 0.5178, 0.695], ["O", 0.979, 0.8288, 0.7104], ["O", 0.1496, 0.9131, 0.7595], ["Ti", 0.8399, 0.8597, 0.6871], ["Tb", 0.8883, 0.4866, 0.8088], ["O", 0.1445, 0.3505, 0.9608], ["Ti", 0.6534, 0.6169, 0.793], ["N", 0.6582, 0.3378, 0.6638], ["Tb", 0.6332, 0.1829, 0.8628], ["Ti", 0.8952, 0.5038, 0.8825], ["Ti", 0.5185, 0.6802, 0.9339], ["Ti", 0.3717, 0.9576, 0.7576], ["O", 0.0795, 0.4223, 0.8072], ["O", 0.2214, 0.484, 0.7531], ["O", 0.0504, 0.2757, 0.8981], ["Ti", 0.1628, 0.998, 0.938], ["O", 0.0494, 0.1842, 0.844], ["O", 0.5568, 0.0679, 0.9093], ["O", 0.5137, 0.0149, 0.6606], ["O", 0.9697, 0.3189, 0.7103], ["O", 0.4115, 0.151, 0.8527], ["Tb", 0.4207, 0.2812, 0.8108], ["Ti", 0.6842, 0.1856, 0.94], ["O", 0.3206, 0.7657, 0.7533], ["O", 0.683, 0.8579, 0.6596], ["Ti", 0.0426, 0.8473, 0.8618], ["O", 0.4306, 0.5343, 0.715], ["N", 0.0736, 0.6487, 0.7817], ["Ti", 0.053, 0.6659, 0.9373], ["O", 0.1436, 0.8146, 0.6602], ["N", 0.6573, 0.8284, 0.9594], ["O", 0.8127, 0.3218, 0.9138], ["O", 0.9084, 0.6506, 0.9114], ["Tb", 0.7, 0.8837, 0.7465], ["O", 0.1527, 0.2087, 0.72], ["Ti", 0.9966, 0.0898, 0.8822], ["O", 0.2395, 0.5224, 0.8597], ["O", 0.8497, 0.8307, 0.862], ["N", 0.5718, 0.9767, 0.7728], ["Ti", 0.0218, 0.3699, 0.933]]}, "structure_after_r2scan": {"lattice_angstrom": [[9.228, 5.328, 0.0], [-9.228, 5.328, 0.0], [0.0, 0.0, 43.984]], "sites_fractional": [["Si", 1.0, 0.5016, 0.6232], ["Si", 0.169, 0.8326, 0.6215], ["Si", 0.0039, 0.0038, 0.6218], ["Si", 0.1699, 0.3341, 0.6232], ["Si", 0.3349, 0.6669, 0.6238], ["Si", 0.3398, 0.1654, 0.6244], ["Si", 0.5046, 0.5012, 0.6231], ["Si", 0.6714, 0.8368, 0.6219], ["Si", 0.5044, 0.0008, 0.6233], ["Si", 0.668, 0.3356, 0.6251], ["Si", 0.8364, 0.6696, 0.6223], ["Si", 0.837, 0.1693, 0.6224], ["C", 0.1676, 0.6654, 0.6086], ["C", 0.3368, 0.9993, 0.6091], ["C", 0.173, 0.1683, 0.6095], ["C", 0.3367, 0.5005, 0.6096], ["C", 0.5026, 0.834, 0.6091], ["C", 0.5023, 0.3336, 0.6094], ["C", 0.6696, 0.6689, 0.6087], ["C", 0.8371, 0.0034, 0.6078], ["C", 0.6695, 0.1696, 0.6093], ["C", 0.8337, 0.5012, 0.6092], ["C", 0.0027, 0.836, 0.6083], ["C", 0.0033, 0.3363, 0.6091], ["Si", 0.1665, 0.6659, 0.5658], ["Si", 0.3341, 0.9999, 0.566], ["Si", 0.1684, 0.1671, 0.5661], ["Si", 0.3338, 0.4998, 0.5663], ["Si", 0.5002, 0.8335, 0.566], ["Si", 0.5003, 0.3331, 0.5663], ["Si", 0.667, 0.6669, 0.5657], ["Si", 0.8338, 0.0007, 0.5654], ["Si", 0.6671, 0.1675, 0.5662], ["Si", 0.8328, 0.4997, 0.5661], ["Si", 0.0001, 0.8337, 0.5655], ["Si", 0.0006, 0.3341, 0.566], ["C", 0.1667, 0.5, 0.5516], ["C", 0.3333, 0.8333, 0.5516], ["C", 0.1667, 1.0, 0.5516], ["C", 0.3333, 0.3333, 0.5516], ["C", 0.5, 0.6667, 0.5516], ["C", 0.5, 0.1667, 0.5516], ["C", 0.6667, 0.5, 0.5516], ["C", 0.8333, 0.8333, 0.5516], ["C", 0.6667, 1.0, 0.5516], ["C", 0.8333, 0.3333, 0.5516], ["C", 0.0, 0.6667, 0.5516], ["C", 0.0, 0.1667, 0.5516], ["Si", 0.1667, 0.5, 0.5086], ["Si", 0.3333, 0.8333, 0.5086], ["Si", 0.1667, 1.0, 0.5086], ["Si", 0.3333, 0.3333, 0.5086], ["Si", 0.5, 0.6667, 0.5086], ["Si", 0.5, 0.1667, 0.5086], ["Si", 0.6667, 0.5, 0.5086], ["Si", 0.8333, 0.8333, 0.5086], ["Si", 0.6667, 1.0, 0.5086], ["Si", 0.8333, 0.3333, 0.5086], ["Si", 0.0, 0.6667, 0.5086], ["Si", 0.0, 0.1667, 0.5086], ["C", 0.1667, 0.6667, 0.4942], ["C", 0.3333, 0.0, 0.4942], ["C", 0.1667, 0.1667, 0.4942], ["C", 0.3333, 0.5, 0.4942], ["C", 0.5, 0.8333, 0.4942], ["C", 0.5, 0.3333, 0.4942], ["C", 0.6667, 0.6667, 0.4942], ["C", 0.8333, 0.0, 0.4942], ["C", 0.6667, 0.1667, 0.4942], ["C", 0.8333, 0.5, 0.4942], ["C", 0.0, 0.8333, 0.4942], ["C", 0.0, 0.3333, 0.4942], ["Si", 0.1667, 0.6667, 0.4513], ["Si", 0.3333, 0.0, 0.4513], ["Si", 0.1667, 0.1667, 0.4513], ["Si", 0.3333, 0.5, 0.4513], ["Si", 0.5, 0.8333, 0.4513], ["Si", 0.5, 0.3333, 0.4513], ["Si", 0.6667, 0.6667, 0.4513], ["Si", 0.8333, 0.0, 0.4513], ["Si", 0.6667, 0.1667, 0.4513], ["Si", 0.8333, 0.5, 0.4513], ["Si", 0.0, 0.8333, 0.4513], ["Si", 0.0, 0.3333, 0.4513], ["C", 1.0, 0.5, 0.4371], ["C", 0.1667, 0.8333, 0.4371], ["C", 0.0, 0.0, 0.4371], ["C", 0.1667, 0.3333, 0.4371], ["C", 0.3333, 0.6667, 0.4371], ["C", 0.3333, 0.1667, 0.4371], ["C", 0.5, 0.5, 0.4371], ["C", 0.6667, 0.8333, 0.4371], ["C", 0.5, 1.0, 0.4371], ["C", 0.6667, 0.3333, 0.4371], ["C", 0.8333, 0.6667, 0.4371], ["C", 0.8333, 0.1667, 0.4371], ["Si", 1.0, 0.5, 0.3941], ["Si", 0.1667, 0.8333, 0.3941], ["Si", 0.0, 0.0, 0.3941], ["Si", 0.1667, 0.3333, 0.3941], ["Si", 0.3333, 0.6667, 0.3941], ["Si", 0.3333, 0.1667, 0.3941], ["Si", 0.5, 0.5, 0.3941], ["Si", 0.6667, 0.8333, 0.3941], ["Si", 0.5, 1.0, 0.3941], ["Si", 0.6667, 0.3333, 0.3941], ["Si", 0.8333, 0.6667, 0.3941], ["Si", 0.8333, 0.1667, 0.3941], ["C", 0.1667, 0.6667, 0.3797], ["C", 0.3333, 0.0, 0.3797], ["C", 0.1667, 0.1667, 0.3797], ["C", 0.3333, 0.5, 0.3797], ["C", 0.5, 0.8333, 0.3797], ["C", 0.5, 0.3333, 0.3797], ["C", 0.6667, 0.6667, 0.3797], ["C", 0.8333, 0.0, 0.3797], ["C", 0.6667, 0.1667, 0.3797], ["C", 0.8333, 0.5, 0.3797], ["C", 0.0, 0.8333, 0.3797], ["C", 0.0, 0.3333, 0.3797], ["H", 0.1667, 0.6667, 0.3554], ["H", 0.3333, 0.0, 0.3554], ["H", 0.1667, 0.1667, 0.3554], ["H", 0.3333, 0.5, 0.3554], ["H", 0.5, 0.8333, 0.3554], ["H", 0.5, 0.3333, 0.3554], ["H", 0.6667, 0.6667, 0.3554], ["H", 0.8333, 0.0, 0.3554], ["H", 0.6667, 0.1667, 0.3554], ["H", 0.8333, 0.5, 0.3554], ["H", 0.0, 0.8333, 0.3554], ["H", 0.0, 0.3333, 0.3554], ["Si", 0.9956, 0.4982, 0.0001], ["Si", 0.1622, 0.831, 0.0007], ["Si", 0.9994, 0.9993, 0.0004], ["Si", 0.1628, 0.3336, 0.9993], ["Si", 0.3283, 0.6696, 0.9998], ["Si", 0.3272, 0.1627, 0.9972], ["Si", 0.5005, 0.5037, 0.9978], ["Si", 0.6621, 0.8323, 0.9991], ["Si", 0.498, 0.999, 0.0014], ["Si", 0.6612, 0.3287, 0.0013], ["Si", 0.8296, 0.6694, 0.0], ["Si", 0.8335, 0.1661, 0.0015], ["C", 0.162, 0.6651, 0.0148], ["C", 0.3309, 0.9986, 0.0139], ["C", 0.1652, 0.1682, 0.0137], ["C", 0.3319, 0.5017, 0.0122], ["C", 0.497, 0.8324, 0.0144], ["C", 0.4954, 0.3328, 0.0124], ["C", 0.6632, 0.6676, 0.0143], ["C", 0.8307, 0.9979, 0.0143], ["C", 0.6652, 0.1654, 0.0152], ["C", 0.8286, 0.499, 0.0138], ["C", 0.9981, 0.8328, 0.0149], ["C", 0.9981, 0.3336, 0.0148], ["Si", 0.1658, 0.6664, 0.0574], ["Si", 0.3326, 0.9997, 0.0569], ["Si", 0.1667, 0.1671, 0.0567], ["Si", 0.3334, 0.5003, 0.0563], ["Si", 0.4995, 0.8327, 0.0572], ["Si", 0.4986, 0.3333, 0.0563], ["Si", 0.6658, 0.6668, 0.057], ["Si", 0.8329, 0.9992, 0.0572], ["Si", 0.6666, 0.1664, 0.0578], ["Si", 0.8325, 0.4999, 0.057], ["Si", 0.9997, 0.8332, 0.0574], ["Si", 0.9998, 0.3333, 0.0574], ["C", 0.1667, 0.5, 0.0714], ["C", 0.3333, 0.8333, 0.0714], ["C", 0.1667, 1.0, 0.0714], ["C", 0.3333, 0.3333, 0.0714], ["C", 0.5, 0.6667, 0.0714], ["C", 0.5, 0.1667, 0.0714], ["C", 0.6667, 0.5, 0.0714], ["C", 0.8333, 0.8333, 0.0714], ["C", 0.6667, 1.0, 0.0714], ["C", 0.8333, 0.3333, 0.0714], ["C", 0.0, 0.6667, 0.0714], ["C", 0.0, 0.1667, 0.0714], ["Si", 0.1667, 0.5, 0.1145], ["Si", 0.3333, 0.8333, 0.1145], ["Si", 0.1667, 1.0, 0.1145], ["Si", 0.3333, 0.3333, 0.1145], ["Si", 0.5, 0.6667, 0.1145], ["Si", 0.5, 0.1667, 0.1145], ["Si", 0.6667, 0.5, 0.1145], ["Si", 0.8333, 0.8333, 0.1145], ["Si", 0.6667, 1.0, 0.1145], ["Si", 0.8333, 0.3333, 0.1145], ["Si", 0.0, 0.6667, 0.1145], ["Si", 0.0, 0.1667, 0.1145], ["C", 0.1667, 0.6667, 0.1288], ["C", 0.3333, 0.0, 0.1288], ["C", 0.1667, 0.1667, 0.1288], ["C", 0.3333, 0.5, 0.1288], ["C", 0.5, 0.8333, 0.1288], ["C", 0.5, 0.3333, 0.1288], ["C", 0.6667, 0.6667, 0.1288], ["C", 0.8333, 0.0, 0.1288], ["C", 0.6667, 0.1667, 0.1288], ["C", 0.8333, 0.5, 0.1288], ["C", 0.0, 0.8333, 0.1288], ["C", 0.0, 0.3333, 0.1288], ["Si", 0.1667, 0.6667, 0.1717], ["Si", 0.3333, 0.0, 0.1717], ["Si", 0.1667, 0.1667, 0.1717], ["Si", 0.3333, 0.5, 0.1717], ["Si", 0.5, 0.8333, 0.1717], ["Si", 0.5, 0.3333, 0.1717], ["Si", 0.6667, 0.6667, 0.1717], ["Si", 0.8333, 0.0, 0.1717], ["Si", 0.6667, 0.1667, 0.1717], ["Si", 0.8333, 0.5, 0.1717], ["Si", 0.0, 0.8333, 0.1717], ["Si", 0.0, 0.3333, 0.1717], ["C", 1.0, 0.5, 0.1859], ["C", 0.1667, 0.8333, 0.1859], ["C", 0.0, 0.0, 0.1859], ["C", 0.1667, 0.3333, 0.1859], ["C", 0.3333, 0.6667, 0.1859], ["C", 0.3333, 0.1667, 0.1859], ["C", 0.5, 0.5, 0.1859], ["C", 0.6667, 0.8333, 0.1859], ["C", 0.5, 1.0, 0.1859], ["C", 0.6667, 0.3333, 0.1859], ["C", 0.8333, 0.6667, 0.1859], ["C", 0.8333, 0.1667, 0.1859], ["Si", 1.0, 0.5, 0.229], ["Si", 0.1667, 0.8333, 0.229], ["Si", 0.0, 0.0, 0.229], ["Si", 0.1667, 0.3333, 0.229], ["Si", 0.3333, 0.6667, 0.229], ["Si", 0.3333, 0.1667, 0.229], ["Si", 0.5, 0.5, 0.229], ["Si", 0.6667, 0.8333, 0.229], ["Si", 0.5, 1.0, 0.229], ["Si", 0.6667, 0.3333, 0.229], ["Si", 0.8333, 0.6667, 0.229], ["Si", 0.8333, 0.1667, 0.229], ["C", 0.1667, 0.6667, 0.2433], ["C", 0.3333, 0.0, 0.2433], ["C", 0.1667, 0.1667, 0.2433], ["C", 0.3333, 0.5, 0.2433], ["C", 0.5, 0.8333, 0.2433], ["C", 0.5, 0.3333, 0.2433], ["C", 0.6667, 0.6667, 0.2433], ["C", 0.8333, 0.0, 0.2433], ["C", 0.6667, 0.1667, 0.2433], ["C", 0.8333, 0.5, 0.2433], ["C", 0.0, 0.8333, 0.2433], ["C", 0.0, 0.3333, 0.2433], ["H", 0.1667, 0.6667, 0.2676], ["H", 0.3333, 0.0, 0.2676], ["H", 0.1667, 0.1667, 0.2676], ["H", 0.3333, 0.5, 0.2676], ["H", 0.5, 0.8333, 0.2676], ["H", 0.5, 0.3333, 0.2676], ["H", 0.6667, 0.6667, 0.2676], ["H", 0.8333, 0.0, 0.2676], ["H", 0.6667, 0.1667, 0.2676], ["H", 0.8333, 0.5, 0.2676], ["H", 0.0, 0.8333, 0.2676], ["H", 0.0, 0.3333, 0.2676], ["O", 0.1211, 0.6623, 0.7133], ["Ti", 0.2419, 0.5628, 0.7792], ["O", 0.843, 0.1724, 0.6601], ["Ti", 0.0197, 0.1864, 0.6867], ["O", 0.3811, 0.6757, 0.8073], ["Ti", 0.6637, 0.9921, 0.6875], ["N", 0.411, 0.0061, 0.7953], ["O", 0.2212, 0.7331, 0.8594], ["N", 0.1243, 0.5028, 0.9066], ["O", 0.3022, 0.8044, 0.9129], ["O", 0.5464, 0.8429, 0.7109], ["O", 0.844, 0.512, 0.7121], ["Ti", 0.8262, 0.3526, 0.6906], ["O", 0.9599, 0.9935, 0.7611], ["O", 0.361, 0.1557, 0.6613], ["N", 0.9328, 0.5937, 0.8489], ["Ti", 0.2945, 0.6319, 0.8835], ["Ti", 0.0218, 0.6923, 0.6842], ["N", 0.468, 0.6931, 0.909], ["O", 0.681, 0.1678, 0.706], ["O", 0.3192, 0.6936, 0.9627], ["O", 0.3312, 0.665, 0.66], ["N", 0.9979, 0.9893, 0.9612], ["O", 0.6872, 0.605, 0.9029], ["O", 0.7218, 0.6962, 0.711], ["Ti", 0.7595, 0.5936, 0.8639], ["O", 0.5032, 0.8848, 0.8482], ["O", 0.3995, 0.0193, 0.7235], ["Tb", 0.0201, 0.2391, 0.7564], ["O", 0.8038, 0.9019, 0.9054], ["O", 0.5232, 0.5058, 0.6602], ["N", 0.8396, 0.0023, 0.7065], ["O", 0.8253, 0.5837, 0.7768], ["O", 0.4943, 0.4145, 0.7766], ["Ti", 0.6576, 0.1159, 0.7896], ["O", 0.845, 0.681, 0.6602], ["O", 0.6277, 0.5161, 0.8328], ["O", 0.5181, 0.5233, 0.9602], ["Ti", 0.3789, 0.3425, 0.7391], ["N", 0.5057, 0.3122, 0.7155], ["Tb", 0.3278, 0.6213, 0.7065], ["Ti", 0.8489, 0.9941, 0.9411], ["O", 0.9983, 0.0097, 0.6593], ["O", 0.6493, 0.2722, 0.8109], ["N", 0.1138, 0.9605, 0.8958], ["O", 0.9821, 0.5046, 0.6611], ["Ti", 0.4643, 0.8442, 0.9324], ["O", 0.9241, 0.3288, 0.8525], ["Ti", 0.0966, 0.3231, 0.844], ["Ti", 0.114, 0.0038, 0.7433], ["Ti", 0.5665, 0.8349, 0.8102], ["O", 0.5164, 0.006, 0.9638], ["O", 0.6661, 0.739, 0.7927], ["Ti", 0.0021, 0.6516, 0.7491], ["O", 0.1698, 0.915, 0.8345], ["O", 0.264, 0.1602, 0.7657], ["N", 0.306, 0.1352, 0.9589], ["Tb", 0.7784, 0.5, 0.9339], ["O", 0.7346, 0.4148, 0.8809], ["N", 0.8367, 0.1627, 0.9615], ["N", 0.9953, 0.5002, 0.9609], ["O", 0.7218, 0.0553, 0.8212], ["Ti", 0.351, 0.9185, 0.8362], ["O", 0.657, 0.3075, 0.9634], ["O", 0.1508, 0.824, 0.9626], ["O", 0.8266, 0.2436, 0.7715], ["O", 0.8204, 0.6722, 0.9634], ["Ti", 0.4949, 0.162, 0.6898], ["O", 0.1568, 0.3208, 0.6604], ["Ti", 0.6172, 0.5, 0.6942], ["O", 0.0068, 0.8434, 0.7087], ["O", 0.148, 0.8516, 0.7587], ["Ti", 0.8519, 0.8541, 0.6855], ["Tb", 0.8907, 0.4334, 0.8072], ["O", 0.1468, 0.3369, 0.9622], ["Ti", 0.6588, 0.5637, 0.793], ["N", 0.669, 0.3382, 0.665], ["Tb", 0.6592, 0.1346, 0.8639], ["Ti", 0.9391, 0.4768, 0.8808], ["Ti", 0.6062, 0.6746, 0.9316], ["Ti", 0.3647, 0.9089, 0.7566], ["O", 0.1024, 0.3685, 0.8035], ["O", 0.2432, 0.4342, 0.7508], ["O", 0.991, 0.1673, 0.9106], ["Ti", 0.1594, 0.9883, 0.9407], ["O", 0.0654, 0.145, 0.8501], ["O", 0.6066, 0.0296, 0.9105], ["O", 0.5203, 0.0091, 0.6608], ["O", 0.9827, 0.3102, 0.7096], ["O", 0.4423, 0.0995, 0.8531], ["Tb", 0.4133, 0.2086, 0.8098], ["Ti", 0.6843, 0.166, 0.9417], ["O", 0.3281, 0.7182, 0.7516], ["O", 0.6907, 0.8521, 0.6592], ["Ti", 0.0745, 0.7993, 0.8657], ["O", 0.4611, 0.5156, 0.7172], ["N", 0.0644, 0.5615, 0.7727], ["Ti", 0.1309, 0.6474, 0.9373], ["O", 0.1562, 0.8175, 0.6586], ["N", 0.6588, 0.8384, 0.959], ["O", 0.8286, 0.3106, 0.9149], ["O", 0.9892, 0.646, 0.9078], ["Tb", 0.7094, 0.8461, 0.7456], ["O", 0.144, 0.1746, 0.7171], ["Ti", 0.9762, 0.9946, 0.8809], ["O", 0.262, 0.4748, 0.8586], ["O", 0.8918, 0.8063, 0.8603], ["N", 0.5752, 0.9228, 0.7729], ["Ti", 0.0163, 0.3223, 0.9334]]}, "definitions": "The barrier for holes is the channel's valence edge less the insulator's, and that for electrons is the insulator's conduction edge less the channel's. By our own rule, the glass's valence edge passes over one filled level for every 20 anions, which in oxides usually puts it 0.2 to 0.7 eV under the highest, and with nitrogen can put it further. Its conduction edge passes over up to as many empty levels that are spread over fewer than ten atoms.", "run_times": ["r²SCAN and HSE06 on the channel's crystal in our DFT code (8 atoms): 8 s on 16 vCPUs (Intel Xeon).", "melt, quench and vibrations of the glass with PET-MAD, 6 runs (109 atoms): 2,028 to 2,793 s each on 4 vCPUs (AMD EPYC).", "r²SCAN relaxation of the glass in our DFT code, 6 runs (109 atoms): 340 to 1,293 s each on 16 vCPUs (Intel Xeon).", "levels of the glass in our DFT code, once with HSE06 and twice with dielectric-dependent PBE0, 6 runs (109 atoms): 410 to 664 s each on 16 vCPUs (Intel Xeon).", "melt and quench of the insulator on the channel with PET-MAD, 10 runs (277 atoms): 1,027 to 2,147 s each on 16 vCPUs (AMD EPYC).", "r²SCAN relaxation of the stack in our DFT code, 10 runs (373 atoms): 274 to 727 s each on 16 vCPUs (Intel Xeon)."]}